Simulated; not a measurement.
{"formula": "Ca5MgGa6", "space_group": "Immm", "property": "electric field gradients and quadrupole couplings", "method": {"name": "r²SCAN", "program": "dft", "known_error": "In our tests on 74 crystals, 83 quadrupole couplings of various elements lay typically 10% from the measured ones, and within 25% four times in five, though small ones can be far off."}, "notes": ["The gradients are for atoms at rest. Vzz is the tensor's principal value of largest size. A coupling is the size of eQVzz/h, for the isotope's tabulated quadrupole moment Q (Stone, IAEA, INDC(NDS)-0833, 2021). A site's number counts its element's sites in the structure's order."], "caution": "Some of these results are doubtful; see the notes after them.", "values": {"sites": {"Ca1": {"Vzz_1e21_V_per_m2": 1.66, "asymmetry": 0.92, "isotope": "43Ca", "quadrupole_coupling_size_MHz": 1.64, "highest_NQR_line_MHz": 0.318}, "Ca2": {"Vzz_1e21_V_per_m2": -1.46, "asymmetry": 0.03, "isotope": "43Ca", "quadrupole_coupling_size_MHz": 1.44, "highest_NQR_line_MHz": 0.309}, "Ca3": {"Vzz_1e21_V_per_m2": 0.8, "asymmetry": 0.13, "isotope": "43Ca", "quadrupole_coupling_size_MHz": 0.792, "highest_NQR_line_MHz": 0.169}, "Mg": {"Vzz_1e21_V_per_m2": -0.97, "asymmetry": 0.7, "isotope": "25Mg", "quadrupole_coupling_size_MHz": 4.67, "highest_NQR_line_MHz": 1.3}, "Ga1": {"Vzz_1e21_V_per_m2": -5.28, "asymmetry": 0.5, "Vzz_axis": "along b (towards a neighbouring Ga)", "isotope": "69Ga", "quadrupole_coupling_size_MHz": 21.8, "highest_NQR_line_MHz": 11.4}, "Ga2": {"Vzz_1e21_V_per_m2": -1.77, "asymmetry": 0.26, "Vzz_axis": "at 72° to its shortest bond (to Mg)", "isotope": "69Ga", "quadrupole_coupling_size_MHz": 7.3, "highest_NQR_line_MHz": 3.69}}}, "structure": {"cell": {"a": 5.201, "b": 6.971, "c": 15.335}, "sites": [["Ca", "2a", 0, 0, 0], ["Ca", "4i", 0, 0, 0.3155], ["Ca", "4j", 0.5, 0, 0.1581], ["Mg", "2d", 0.5, 0, 0.5], ["Ga", "4h", 0, 0.2014, 0.5], ["Ga", "8l", 0, 0.2917, 0.1554]], "relaxed_in": "r²SCAN", "starting_structure": "a calculated one from the Alexandria database"}, "ground_state": {"method": "r²SCAN", "program": "dft", "energy_above_hull_meV_per_atom": 78, "magnetic_order": "none"}, "notes_on_the_results": {"notes": ["At Ga2, a coarser mesh of k-points changes the gradient by 7%.", "By Löwdin's projections, Ga1's p orbital along the axis of Vzz holds 0.85 electrons, and the two across it 0.76 each on average; Ga2's p orbital along the axis of Vzz holds 0.81 electrons, and the two across it 0.82 each on average. These counts move charge from anions to cations, so they compare only between sites with like neighbours, and to about 0.03 electron. In our tests an imbalance of under 0.2 electron followed the gradient poorly.", "At Ca1, Ca2, Ca3 and Mg, a coarser mesh of k-points may change the gradient by up to a quarter, or by 0.04 × 10²¹ V/m² where it is small.", "Where the asymmetry is near 1, Vzz's sign and axis say little."]}, "run_times": {"this_property": ["r²SCAN single point with electric field gradients, 2 runs (12 atoms): 9 s (320 k-points) and 17 s (648 k-points) on 16 vCPUs (AMD EPYC).", "r²SCAN single point (12 atoms, 320 k-points): 12 s on 16 vCPUs (AMD EPYC).", "Together these used 10 vCPU-minutes."]}}